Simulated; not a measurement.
{"formula": "Mg4InSn3", "space_group": "Pmmm", "property": "plasma frequency and Fermi velocity", "method": {"name": "r²SCAN", "program": "The DFT code and BoltzTraP2 26.3.1", "known_error": "In our tests on 28 metals, its plasma frequencies missed the measured ones by 13% in the median and were mostly too high, most of all in the magnets Fe and FeSn, at 1.7 and 2.6 times the measured."}, "notes": ["BoltzTraP2 interpolated the bands from 9450 irreducible k-points. The sums over the Fermi surface are at 300 K, without spin–orbit coupling. The plasma frequency is Drude's, unscreened. All electrons are taken to have one mean free path λ, which isn't calculated. Correlations that make electrons heavier are left out.", "The remaining notes are on the crystal's structure and ground state.", "r²SCAN puts grey tin, the reference for Sn, about 0.1 eV per atom too far below white tin, the metal (against the real difference in Mehl et al., arXiv:2010.07168). So a metal's formation energy can be about 0.1 eV too high for each Sn atom, as our fit to measured intermetallics also finds, with a wide scatter. That changes its energy above the hull only where elemental Sn is a competing phase."], "values": {"plasma_frequency_eV": 8.56, "rms_fermi_velocity_1e5_m_per_s": 13.2, "resistivity_times_mean_free_path_1e-16_ohm_m2": 9.26, "lowest_plasma_frequency_eV": 7.69, "highest_plasma_frequency_eV": 9.09, "resistivity_times_mean_free_path_along_best_axis_1e-16_ohm_m2": 8.56, "resistivity_times_mean_free_path_along_worst_axis_1e-16_ohm_m2": 10.5}, "structure": {"cell": {"a": 4.288, "b": 4.607, "c": 9.421}, "sites": [["Mg", "1a", 0, 0, 0], ["Mg", "1c", 0, 0, 0.5], ["Mg", "2r", 0, 0.5, 0.2494], ["In", "1f", 0.5, 0.5, 0], ["Sn", "1h", 0.5, 0.5, 0.5], ["Sn", "2s", 0.5, 0, 0.2468]], "relaxed_in": "r²SCAN", "starting_structure": "a calculated one from the Alexandria database"}, "ground_state": {"method": "r²SCAN", "program": "dft", "energy_above_hull_meV_per_atom": 100, "magnetic_order": "none"}, "notes_on_the_results": {"notes": ["The plasma frequency is 9.09 eV along c, 8.82 along b and 7.69 along a, with a root mean square of 8.56. On their own k-mesh, these sums have 0.37 states per eV and atom at the Fermi level.", "The resistivity times λ is 8.56 × 10⁻¹⁶ Ω m² along c, 8.91 along b and 10.5 along a, with a harmonic mean of 9.26."]}, "run_times": {"this_property": ["r²SCAN single point with band energies (8 atoms, 252 k-points, bands at 90 k-points): 17 s on 4 vCPUs (AMD EPYC).", "r²SCAN single point with band energies, 14 runs (8 atoms, 252 k-points): from 9 s (bands at 196 k-points) to 35 s (bands at 2,362 k-points) on 16 vCPUs (AMD EPYC), summing to 4.8 min.", "BoltzTraP2, band interpolation and Boltzmann transport, 4 runs (8 atoms): from 13 s (7 bands, 196 irreducible k-points) to 23 s (8 bands, 1,270 irreducible k-points) on 4 vCPUs (AMD EPYC), summing to 73 s.", "BoltzTraP2, band interpolation and Boltzmann transport, 2 runs (8 atoms, 8 bands): 40 s (3,390 irreducible k-points) and 4.8 min (9,450 irreducible k-points) on 32 vCPUs (AMD EPYC).", "Together these used 4.3 vCPU-hours."]}}